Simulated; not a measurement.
{"guest": "Cu", "face": "tetragonal MoSi₂(112)", "about": "Cu in place of Si, from the face inwards. That bears on whether it gathers at the face of a growing film of MoSi2, or is buried in it. The face was cut from the crystal with a = 3.22, c = 7.87 Å, with Si outermost. Its outer atoms shift off their symmetric places, in patterns that lie within 0.02 eV a cell of one another.", "method": "Plane-wave PAW DFT in VASP 6.6.1, with its usual datasets at 450 eV. rev-vdW-DF2 made the structures, from the proposals of the learned potential PET-MAD. RPBE, BEEF-vdW and r²SCAN+rVV10 are single points on those, with all lengths scaled to each one's own lattice. The face is an ideal one, in a small cell with no other defect, and energies are electronic unless they say otherwise. The slab is Mo20Si48, 10.3 Å thick with its lowest 20 atoms held, in a cell of 0.83 nm² by 24 Å. Its k-mesh is 3×2 shifted for structures and 4×4 shifted for energies, which are extrapolated from a Gaussian smearing of 0.2 eV, and have a dipole correction. The slab's runs have no spin, and each state was tested for a magnet from one start in rev-vdW-DF2. As the clean slab relaxed, an atom moved by 0.34 Å from the ideal cut. Against rev-vdW-DF2's, lengths are +0.5% in RPBE, +0.0% in BEEF-vdW, -0.5% in r²SCAN+rVV10. The guest is counted from solid Cu, and the atom that it replaces from solid Si, which needn't be in equilibrium with this compound.", "search": "One Si atom was replaced in each of 4 of its planes. At each site, PET-MAD relaxed 32 starts up to 1.5 Å off the site, and DFT the lowest one or two that stayed within 2.4 Å of it and left the other atoms on theirs. Any structure in which whole planes of the film had slid was set aside, even if lower, since these values are for the unfaulted film. The guest may be lower between the atoms, on top of the face, or where a neighbour has filled the site, none of which is sought here, and nor is any barrier.", "known_errors": ["Our check against measurements, mostly quoted ones, had only lone atoms in pure metals, with no halogen and only two on a lattice site. It added the interstitials' zero-point energies. For the deepest H's energy against the enthalpy of solution in the bulk, in 14 cases (H), rev-vdW-DF2 was off by a mean 0.11 eV (24% of their mean size), and by 21% in the changes between them, which met our mark. The first figure is 42% in RPBE, 52% in BEEF-vdW and 23% in r²SCAN+rVV10. For the face's state against the deepest, beside the enthalpy of segregation, in 15 cases (C, S, Si and H), rev-vdW-DF2 was off by a mean 0.29 eV (23% of their mean size), and by 56% in the changes between them, which missed our mark. The first figure is 25% in RPBE, 25% in BEEF-vdW and 30% in r²SCAN+rVV10. Those on a lattice site were off by 0.70 eV (50%) and 0.75 eV (79%), against measurements that we had marked beforehand as weak.", "In random samples, the differences between a case's states and tops moved by a mean 0.01 eV (1% of their mean size) and at most 0.10 eV, in 174 cases, with two more k-points each way in rev-vdW-DF2. Lone atoms' formation energies then moved by a mean 0.01 eV (1% of their mean size) and at most 0.14 eV, in 171 cases. The Bader charges' grid wasn't tested.", "Our DFT code, a second code with its own datasets, differed on the energies between states and tops by a mean 0.02 eV (1% of their mean size) and at most 0.14 eV, in 122 cases, and in r²SCAN+rVV10 by a mean 0.02 eV (1% of their mean size) and at most 0.15 eV, in 122 cases. It didn't repeat the formation energies.", "On lattice sites, a larger slab moved those differences in rev-vdW-DF2 by a mean 0.11 eV (13% of their mean size) and at most 0.53 eV, in 18 cases, and the formation energies by a mean 0.09 eV (5% of their mean size) and at most 0.59 eV, in 20 cases.", "Between the atoms, a larger slab moved those differences in rev-vdW-DF2 by a mean 0.08 eV (4% of their mean size) and at most 0.37 eV, in 9 cases, and the formation energies by a mean 0.05 eV (4% of their mean size) and at most 0.20 eV, in 9 cases.", "With three times the starts, on the same potential, 1 of 119 states and 1 of 15 tops were new or over 0.05 eV lower."], "sites": [{"site_under_the_outermost_atoms_Å": 0.0, "the_guest_lies": "in the site", "formation_energy_eV": {"rev-vdW-DF2": 0.73, "RPBE": 0.61, "BEEF-vdW": 0.62, "r²SCAN+rVV10": 0.85, "range": "0.24 eV, 34% of their mean size", "signs": "agree"}, "energy_over_that_at_4.4_Å_eV": {"rev-vdW-DF2": -0.96, "RPBE": -1.1, "BEEF-vdW": -1.15, "r²SCAN+rVV10": -0.94, "range": "0.21 eV, 20% of their mean size", "signs": "agree"}, "in_rev-vdW-DF2": {"move_off_the_site_Å": 0.17, "height_over_the_clean_face's_outermost_atoms_Å": 0.12, "nearest_neighbours_Å": {"Si": [2.47, 2.52, 2.57, 2.87], "Mo": [2.65, 2.69]}, "bader_charge_e": -0.04, "largest_move_of_a_film_atom_Å": 0.15, "it_and_its_neighbours_Å": "Cu 0.00 0.00 0.12; Si -2.11 1.17 -0.43; Si 0.10 -0.01 -2.40; Si 2.25 1.12 -0.42; Mo 0.11 2.31 -1.19; Mo 0.12 -2.35 -1.20; Si -2.12 -1.10 -1.48"}}, {"site_under_the_outermost_atoms_Å": 0.5, "the_guest_lies": "in the site", "formation_energy_eV": {"rev-vdW-DF2": 0.41, "RPBE": 0.36, "BEEF-vdW": 0.38, "r²SCAN+rVV10": 0.49, "range": "0.13 eV, 32% of their mean size", "signs": "agree"}, "energy_over_that_at_4.4_Å_eV": {"rev-vdW-DF2": -1.29, "RPBE": -1.36, "BEEF-vdW": -1.39, "r²SCAN+rVV10": -1.3, "range": "0.10 eV, 7% of their mean size", "signs": "agree"}, "in_rev-vdW-DF2": {"move_off_the_site_Å": 0.26, "height_over_the_clean_face's_outermost_atoms_Å": -0.23, "nearest_neighbours_Å": {"Si": [2.33, 2.34, 2.47, 2.78], "Mo": [2.71, 2.72, 2.84]}, "bader_charge_e": -0.2, "largest_move_of_a_film_atom_Å": 0.53, "it_and_its_neighbours_Å": "Cu 0.00 0.00 -0.23; Si 1.93 -1.29 -0.10; Si -1.95 -1.28 -0.09; Si 0.00 2.09 -1.54; Mo -2.33 1.00 -1.18; Mo 2.35 1.00 -1.17; Si 0.00 -2.38 -1.66; Mo 0.01 -0.10 -3.06"}}, {"site_under_the_outermost_atoms_Å": 2.5, "the_guest_lies": "in the site", "formation_energy_eV": {"rev-vdW-DF2": 1.36, "RPBE": 1.38, "BEEF-vdW": 1.44, "r²SCAN+rVV10": 1.43, "range": "0.08 eV, 6% of their mean size", "signs": "agree"}, "energy_over_that_at_4.4_Å_eV": {"rev-vdW-DF2": -0.33, "RPBE": -0.34, "BEEF-vdW": -0.33, "r²SCAN+rVV10": -0.37, "range": "0.04 eV, 12% of their mean size", "signs": "agree"}, "in_rev-vdW-DF2": {"move_off_the_site_Å": 0.05, "height_over_the_clean_face's_outermost_atoms_Å": -2.46, "nearest_neighbours_Å": {"Si": [2.32, 2.47, 2.54, 2.57, 2.66], "Mo": [2.64, 2.7, 2.7, 2.71, 2.72]}, "bader_charge_e": -0.21, "largest_move_of_a_film_atom_Å": 0.2, "it_and_its_neighbours_Å": "Cu 0.00 0.00 -2.46; Si -0.35 -0.05 -0.16; Si -0.01 -2.17 -3.64; Si 0.00 2.24 -3.66; Si 2.18 -1.09 -1.64; Mo -0.01 0.05 -5.10; Si -2.27 -1.10 -1.62; Mo 2.32 1.23 -3.08; Mo -0.02 2.34 -1.12; Mo -2.33 1.22 -3.07; Mo -0.02 -2.35 -1.09"}}, {"site_under_the_outermost_atoms_Å": 4.4, "the_guest_lies": "in the site", "formation_energy_eV": {"rev-vdW-DF2": 1.69, "RPBE": 1.72, "BEEF-vdW": 1.77, "r²SCAN+rVV10": 1.79, "range": "0.10 eV, 6% of their mean size", "signs": "agree"}, "in_rev-vdW-DF2": {"move_off_the_site_Å": 0.05, "height_over_the_clean_face's_outermost_atoms_Å": -4.33, "nearest_neighbours_Å": {"Si": [2.52, 2.53, 2.54, 2.55, 2.56], "Mo": [2.68, 2.7, 2.71, 2.72, 2.73]}, "bader_charge_e": -0.18, "largest_move_of_a_film_atom_Å": 0.2, "it_and_its_neighbours_Å": "Cu 0.00 0.00 -4.33; Si 2.19 -1.10 -3.72; Si -2.20 -1.10 -3.72; Si 0.00 -2.18 -5.63; Si 0.00 2.20 -5.63; Si -0.03 -0.01 -1.77; Mo -0.01 -2.33 -3.01; Mo -0.01 2.36 -3.02; Mo 2.33 1.18 -5.06; Mo -2.34 1.19 -5.06; Mo 0.00 0.04 -7.07"}}], "doubts": ["Some of these results are doubtful; see the notes after them."], "notes_on_the_results": {"doubts": ["The state at 0.0 Å isn't the lowest that was found. A structure with the guest over 2.4 Å from the site lies 0.07 eV lower, in rev-vdW-DF2 on the structures' mesh, and such structures weren't sought for themselves."]}, "run_times": ["rev-vdW-DF2 single points on a crystal at several volumes in VASP, 3 runs (1 to 3 atoms): 395 to 444 s each on 16 vCPUs (AMD EPYC).", "RPBE single points on a crystal at several volumes in VASP, 3 runs (1 to 3 atoms): 23 to 72 s each on 16 vCPUs (AMD EPYC).", "BEEF-vdW single points on a crystal at several volumes in VASP, 3 runs (1 to 3 atoms): 333 to 454 s each on 16 vCPUs (AMD EPYC).", "r²SCAN+rVV10 single points on a crystal at several volumes in VASP, 3 runs (1 to 3 atoms): 81 to 568 s each on 16 vCPUs (AMD EPYC).", "a search with the learned potential PET-MAD, 5 runs (68 atoms): 38 to 117 s each on 16 vCPUs (AMD EPYC, Intel Xeon).", "rev-vdW-DF2 relaxation of a slab in VASP, with the learned potential PET-MAD choosing the steps, 8 runs (68 atoms): 587 to 2,358 s each on 16 vCPUs (AMD EPYC, Intel Xeon).", "rev-vdW-DF2 single point on a slab in VASP, with Bader's charges by critic2, 5 runs (68 atoms): 437 to 871 s each on 16 vCPUs (AMD EPYC, Intel Xeon).", "RPBE, BEEF-vdW and r²SCAN+rVV10 single points on a slab in VASP, 5 runs (68 atoms): 2,151 to 3,598 s each on 16 vCPUs (AMD EPYC, Intel Xeon).", "rev-vdW-DF2 test for spin in VASP, 5 runs (68 atoms): 1,069 to 1,561 s each on 16 vCPUs (AMD EPYC, Intel Xeon)."]}